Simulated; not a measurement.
{"formula": "CaLaMnMoO6", "space_group": "Pc", "property": "effective masses", "method": {"name": "r²SCAN+U without spin–orbit coupling or phonons, as the bare bands' conductivity masses, averaged over each edge's carriers at 300 K", "program": "The DFT code and BoltzTraP2 26.3.1"}, "notes": ["A carrier's mass is the harmonic mean over directions.", "The distance to the next band is the least at one k-point, among the states within 0.1 eV of the edge.", "The moments are held in their order, which a real crystal may have lost at 300 K. Another order, even of nearly the same energy, can halve or double a heavy mass.", "These masses can depend strongly on the U, and with the same U two codes differed by a quarter in one of our tests. Real carriers in such a crystal may hop as small polarons, which are left out.", "The remaining notes are on the crystal's structure and ground state.", "The gap in r²SCAN+U may be too narrow, but a U on Mo or W can also open a gap in a crystal that is really a metal.", "r²SCAN+U can choose the wrong magnetic order, or give one to a crystal that really has none."], "caution": "Some of these results are doubtful; see the notes after them.", "structure": {"cell": {"a": 5.546, "b": 5.689, "c": 9.665, "beta": 124.23}, "sites": [["Ca", "2a", 0, 0.1949, 0], ["La", "2a", 0.4699, 0.2994, 0.4898], ["Mn", "2a", 0.2326, 0.2482, 0.7446], ["Mo", "2a", 0.732, 0.2486, 0.244], ["O", "2a", 0.0725, 0.0547, 0.2931], ["O", "2a", 0.3871, 0.4419, 0.1941], ["O", "2a", 0.5003, 0.0273, 0.6963], ["O", "2a", 0.5922, 0.2834, 0.003], ["O", "2a", 0.8852, 0.2127, 0.4884], ["O", "2a", 0.9619, 0.4703, 0.7984]], "relaxed_in": "r²SCAN+U (U = 1.7 eV on Mn and 2.7 eV on Mo)", "starting_structure": "a calculated one from the Alexandria database"}, "values": {"electron_mass_mₑ": 10, "electron_masses_by_direction_mₑ": {"along b": 6.4, "at 15° from c": 9.7, "at 15° from the normal to the bc plane": 35}, "electron_density_of_states_mass_mₑ": 6.8, "effective_density_of_conduction_states_at_300_K_per_cm3": 4.4e+20, "distance_to_the_next_conduction_band_of_its_spin_eV": 0.0, "hole_mass_mₑ": 2.9, "hole_masses_by_direction_mₑ": {"along b": 2.0, "along a": 2.1, "normal to the ab plane": 14}, "hole_density_of_states_mass_mₑ": 6.2, "effective_density_of_valence_states_at_300_K_per_cm3": 3.9e+20, "distance_to_the_next_valence_band_of_its_spin_eV": 0.0}, "ground_state": {"method": "r²SCAN+U", "program": "dft", "energy_above_hull_meV_per_atom": 13, "magnetic_order": "antiferromagnetic"}, "notes_on_the_results": {"notes": ["The magnetic cell is twice as large as the crystal's primitive cell. That folds the bands, so the next band can be the same one, brought from another wavevector."], "on_the_method": {"known_error": "We have no test on magnets or on bands as narrow as its electrons', whose masses depend strongly on the functional and the U, and whose real carriers often hop as small polarons."}}, "run_times": {"this_property": ["r²SCAN+U single point with band energies, 8 runs (40 atoms, 75 k-points, spin-polarised): from 34 s (bands at 1 k-point) to 5.6 min (bands at 259 k-points) on 16 vCPUs (AMD EPYC), summing to 31 min.", "BoltzTraP2, band interpolation and Boltzmann transport (40 atoms, 20 bands, 523 irreducible k-points): 8 s on 4 vCPUs (AMD EPYC).", "Together these used 8.2 vCPU-hours."]}}